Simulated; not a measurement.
{"formula": "Rb5SiAs3", "space_group": "Pnma", "property": "orbital make-up of the electronic states", "method": {"name": "r²SCAN+rVV10, with Löwdin's projections of the states", "program": "our DFT code", "known_error": "In our tests on 61 crystals, our DFT code and VASP agreed within 0.05 eV on a centre and 1 point on a share nine times in ten, but another choice of orbitals often changes a share by 10 to 60% of itself, and typically moves a centre by 0.1 eV, or by 0.3 for an early metal's d and 0.7 for a metal's p."}, "notes": ["Our DFT code projects the states on free atoms' orbitals, made orthogonal by Löwdin's method, and our own script averages over energy, so counts and shares are approximate.", "A shell's centre is the mean energy of the middle 80% of its filled states, over all its element's atoms, and its marks are the means around their 10% and 90% points. Its count includes its share of the bonds, so a formally empty shell has one too.", "Energies are from the valence-band top, and states are counted down to −17 eV. A shell may have gaps between its marks, so its centre is a mean and needn't be a level. Weight in a distant band can pull a mark far out, and the centre too.", "The shares of the highest filled and the lowest empty state are means over any states that are degenerate with them. Those within 0.3 eV can differ, since a flatter band nearby can outweigh that state.", "The rest of the states lies in shells that aren't named, such as most elements' outer s, or in no orbital, as between the atoms. Most metals' empty p shells aren't projected on, so their neighbours' counts and shares take in part of that weight.", "These states are calculated without spin–orbit coupling, which would split Rb 4p."], "caution": "The crystal's structure or ground state is in some doubt; see the notes after the results.", "values": {"filled_shells": {"Rb 4p": {"electrons_per_atom": 6.0, "centre_eV": -12.3, "lower_mark_eV": -12.8, "upper_mark_eV": -11.9}, "Si 3p": {"electrons_per_atom": 2.6, "centre_eV": null, "lower_mark_eV": null, "upper_mark_eV": -2.4}, "As 4s": {"electrons_per_atom": 1.7, "centre_eV": -9.61, "lower_mark_eV": -11.5, "upper_mark_eV": -5.2}, "As 4p": {"electrons_per_atom": 4.4, "centre_eV": -1.42, "lower_mark_eV": -3.8, "upper_mark_eV": -0.4}}, "shares_within_0.3_eV_of_the_valence_band_top_percent": {"As 4p": 91, "the rest": 8}, "shares_within_0.3_eV_of_the_conduction_band_bottom_percent": {"Si 3p": 40, "As 4p": 26, "As 4s": 1, "the rest": 32}, "shares_of_the_highest_filled_state_percent": {"As 4p": 93, "the rest": 6}, "shares_of_the_lowest_empty_state_percent": {"Si 3p": 44, "As 4p": 20, "As 4s": 1, "the rest": 34}}, "structure": {"cell": {"a": 14.053, "b": 5.629, "c": 15.383}, "sites": [["Rb", "4c", 0.057, 0.25, 0.1529], ["Rb", "4c", 0.068, 0.25, 0.446], ["Rb", "4c", 0.1171, 0.25, 0.6827], ["Rb", "4c", 0.2834, 0.25, 0.2885], ["Rb", "4c", 0.3544, 0.25, 0.5449], ["Si", "4c", 0.2606, 0.25, 0.9254], ["As", "4c", 0.0993, 0.25, 0.9063], ["As", "4c", 0.3136, 0.25, 0.0659], ["As", "4c", 0.365, 0.25, 0.8097]], "relaxed_in": "r²SCAN+rVV10", "starting_structure": "a measured one from the Crystallography Open Database"}, "ground_state": {"method": "r²SCAN+rVV10", "program": "our DFT code", "energy_above_hull_meV_per_atom": 0, "magnetic_order": "none"}, "notes_on_the_results": {"notes": ["Part of Si 3p lies far down, among the s bands, which pull its lower mark down to −9.9 eV, and can pull its centre too, which comes out at −4.22 eV, so neither is given as a value.", "The highest energy at which Rb 4p holds most of the states is −11.86 eV, and the next band begins 0.50 eV above that.", "The remaining notes are on the crystal's structure and ground state.", "At its size, the gap in r²SCAN+rVV10 is typically 20 to 40% too narrow, by our tests, and can be under half the real one."]}, "run_times": {"this_property": ["Our DFT code, r²SCAN+rVV10 single point with density of states (36 atoms, 45 k-points, 160-point k-mesh for the density of states): 3.6 min on 16 vCPUs (AMD EPYC)."]}}